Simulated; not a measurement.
{"series": "CH3CCHCCH* → CH3CCHC* + CH*, on the clean faces of conductors", "what_changes": "the face", "about": "These values are gathered from the members' own records, and the series may have further members that aren't given here. A pair of members is compared in the methods that have both. The methods disagree on it if two put it in opposite orders, each by more than any stated margin, and it's otherwise too close to tell if one is within that margin. Signs are counted likewise. A percentage is null where the mean size is within the margin. Agreement between methods doesn't show that they're right.", "quantities": [{"quantity": "the reaction's energy, in eV", "methods_and_checks": ["Plane-wave PAW DFT. rev-vdW-DF2 made the structures and vibrations, from starts that learned potentials proposed, and r²SCAN+rVV10, optB88-vdW and RPBE are single points on those structures. optB88-vdW is close kin to rev-vdW-DF2, so their agreement shows little, and RPBE has no dispersion, so it binds large fragments too weakly. A star marks what is adsorbed. Each fragment is alone in its cell on a clean face, where a film that grows is crowded and rough. Energies are electronic, with no zero-point energy unless they say so. Against 9 binding energies of H, O and small molecules on Ru, Rh and Ir, derived from measurements, the mean absolute error was 0.33 eV (29% of the mean size) in rev-vdW-DF2, 0.49 (43%) in r²SCAN+rVV10, 0.33 (29%) in optB88-vdW and 0.29 (25%) in RPBE. In rev-vdW-DF2, all of them were too strong. RPBE's error is mostly that of NH₃ and two alkanes, which it binds too weakly or not at all. In rev-vdW-DF2, 7 differences between them of over 0.2 eV (0.61 on average) were 25% off, and 100% had the right sign. So rev-vdW-DF2 missed our pass mark (0.2 eV and 25%, with differences under 50% off and 85% right in sign). Trends between faces are barely tested. No measured case had a halogen, a precursor or a large ligand, or was on Mo or a compound."], "members": [{"member": "NiSi(111)", "rev-vdW-DF2": 0.33, "r²SCAN+rVV10": 0.28, "optB88-vdW": 0.3, "RPBE": 0.21}, {"member": "Ni₂Al₃(10-11)", "rev-vdW-DF2": -0.9, "r²SCAN+rVV10": -1.19, "optB88-vdW": -0.96, "RPBE": -1.0}], "agreement": {"margin": 0.05, "all methods but RPBE": {"on_each_member's_sign": {"agree": 2, "disagree": 0}, "on_each_pair's_order": {"agree": 1, "disagree": 0}}, "all methods": {"on_each_member's_sign": {"agree": 2, "disagree": 0}, "on_each_pair's_order": {"agree": 1, "disagree": 0}}, "r²SCAN+rVV10 against rev-vdW-DF2": {"on_each_member's_sign": {"agree": 2, "disagree": 0}, "on_each_pair's_order": {"agree": 1, "disagree": 0}, "mean_difference": -0.17, "mean_absolute_difference_as_percent_of_the_mean_size": 27.6, "mean_absolute_difference_in_changes_between_members_as_percent_of_their_mean_size": 19.5}, "optB88-vdW against rev-vdW-DF2": {"on_each_member's_sign": {"agree": 2, "disagree": 0}, "on_each_pair's_order": {"agree": 1, "disagree": 0}, "mean_difference": -0.045, "mean_absolute_difference_as_percent_of_the_mean_size": 7.3, "mean_absolute_difference_in_changes_between_members_as_percent_of_their_mean_size": 2.4}, "RPBE against rev-vdW-DF2": {"on_each_member's_sign": {"agree": 2, "disagree": 0}, "on_each_pair's_order": {"agree": 1, "disagree": 0}, "mean_difference": -0.11, "mean_absolute_difference_as_percent_of_the_mean_size": 17.9, "mean_absolute_difference_in_changes_between_members_as_percent_of_their_mean_size": 1.6}}}, {"quantity": "the barrier, as the rise from the reactants to the highest of them, the top and the products, in eV", "methods_and_checks": ["Plane-wave PAW DFT. rev-vdW-DF2 made the structures and vibrations, from starts that learned potentials proposed, and r²SCAN+rVV10, optB88-vdW and RPBE are single points on those structures. optB88-vdW is close kin to rev-vdW-DF2, so their agreement shows little, and RPBE has no dispersion, so it binds large fragments too weakly. A star marks what is adsorbed. Each fragment is alone in its cell on a clean face, where a film that grows is crowded and rough. Energies are electronic, with no zero-point energy unless they say so. Against 15 barriers of small molecules on Ru, Rh, Ir and NiAl, derived from measurements (three are those of functionals that match molecular beams, one of them RPBE), the mean absolute error was 0.41 eV (46% of the mean size) in rev-vdW-DF2, 0.50 (55%) in r²SCAN+rVV10, 0.35 (39%) in optB88-vdW and 0.16 (18%) in RPBE. On average rev-vdW-DF2 put the 7 from the gas 0.56 eV (77%) too low, the 5 splittings on the surface 0.29 eV (31%) too low and the 3 recombinations 0.28 eV (22%) too high. In rev-vdW-DF2, 29 differences between them of over 0.2 eV (0.87 on average) were 58% off, and 86% had the right sign. So rev-vdW-DF2 missed our pass mark (0.2 eV and 25%, with differences under 50% off and 85% right in sign). RPBE met it. Trends between faces are barely tested. No measured case had a halogen, a precursor or a large ligand, or was on Mo or a silicide."], "members": [{"member": "NiSi(111)", "rev-vdW-DF2": 1.7, "r²SCAN+rVV10": 1.75, "optB88-vdW": 1.66, "RPBE": 1.58}, {"member": "Ni₂Al₃(10-11)", "rev-vdW-DF2": 1.43, "r²SCAN+rVV10": 1.41, "optB88-vdW": 1.42, "RPBE": 1.5}], "agreement": {"margin": 0.05, "all methods but RPBE": {"on_each_member's_sign": {"agree": 2, "disagree": 0}, "on_each_pair's_order": {"agree": 1, "disagree": 0}}, "all methods": {"on_each_member's_sign": {"agree": 2, "disagree": 0}, "on_each_pair's_order": {"agree": 1, "disagree": 0}}, "r²SCAN+rVV10 against rev-vdW-DF2": {"on_each_member's_sign": {"agree": 2, "disagree": 0}, "on_each_pair's_order": {"agree": 1, "disagree": 0}, "mean_difference": 0.015, "mean_absolute_difference_as_percent_of_the_mean_size": 2.2, "mean_absolute_difference_in_changes_between_members_as_percent_of_their_mean_size": 25.9}, "optB88-vdW against rev-vdW-DF2": {"on_each_member's_sign": {"agree": 2, "disagree": 0}, "on_each_pair's_order": {"agree": 1, "disagree": 0}, "mean_difference": -0.025, "mean_absolute_difference_as_percent_of_the_mean_size": 1.6, "mean_absolute_difference_in_changes_between_members_as_percent_of_their_mean_size": 11.1}, "RPBE against rev-vdW-DF2": {"on_each_member's_sign": {"agree": 2, "disagree": 0}, "on_each_pair's_order": {"agree": 1, "disagree": 0}, "mean_difference": -0.025, "mean_absolute_difference_as_percent_of_the_mean_size": 6.1, "mean_absolute_difference_in_changes_between_members_as_percent_of_their_mean_size": 70.4}}}]}